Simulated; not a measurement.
{"reaction": "[CrF₂(H₂O)₄]⁺ + F⁻ ⇌ [CrF₃(H₂O)₃] + H₂O", "what": "Binding of F⁻, to give Cr(III) with 3 × fluoride, at a net charge of 0", "ligand": {"name": "fluoride", "as_a_neutral_molecule": "HF", "SMILES_without_its_movable_protons,_and_with_its_donors_numbered": "[F-:1]"}, "about": "An equilibrium in water at 25 °C and infinite dilution, of the sort that decides what wet etches, cleans and polishes dissolve and keep in solution. A complex here has one central atom, and is given in its lowest form found, with whatever number of bound waters that has. Ions and ligands are crossed to fill series, so many of these species would really precipitate, polymerise or react further, or form too slowly to be seen, and none of that is considered.", "series": ["Binding of F⁻, to give M(III) with 3 × fluoride, at a net charge of 0", "Binding of L, with a charge of −1, to give Cr(III) with 3 × L, at a net charge of 0", "Binding of F⁻, to give Cr(III) with n × fluoride, at a net charge of +3 − n"], "method": {"solvent": "There are two models of the water, both inside a continuum. The fuller one gives each solute 12 explicit outer waters, beyond any that are bound to its centre. The other has no outer waters. The continuum has no hydrogen bonds, and hydrates small or highly charged ions too weakly, so without outer waters a reaction that neutralises charge is often too favourable by many powers of ten.", "structures": "The learned potential OrbMol-v2, with a cheap continuum and corrections from DFT, searched the number of bound waters, the donors, the protons' places, the shape and the conformation. The lowest forms were then relaxed in B3LYP-D4 by PySCF, in C-PCM water with SMD's radii, with def2-SVP on H to F, def2-TZVP on heavier atoms (less the main groups' f functions), and diffuse functions on N, chalcogens and halogens. They were ranked by their free energy in ωB97M-V, the main method, less 8 kJ/mol for each bound water, which is our estimate of its gain from outer waters. The lowest was given outer waters, as were any close second and any likely form with one or two more bound waters, which may last only among outer ones. The lowest of those was then taken, by that method and the potential's vibrations, or by DFT's own where those were in doubt. It's used in every method. The model with no outer waters uses the form from which that cluster was begun, which needn't be its own lowest. Except under its clusters, a species is described below as it is with no outer waters.", "outer_waters": "The learned potential searched about 250 arrangements of the outer waters on that form, and B3LYP-D4 relaxed the whole of the likeliest cluster in which the solute keeps its protons and ligands. Its vibrations are from one-sided differences of DFT's forces, less the potential's estimate of their anharmonic error. A solute X has the chemical potential of X(H₂O)₁₂, less that of (H₂O)₁₂ at a twelfth of the liquid's concentration. One minimum so stands for the liquid's many arrangements. Bound waters may come off as it relaxes, which leaves more than 12 outer ones, and those further ones are subtracted at water's own chemical potential. The solute's conformation isn't searched again among the waters, so it may keep an inner hydrogen bond that they would really open. A free ligand, or an ion with only water's ligands, usually has the mean of two or three independent searches. Any CCSD(T) value with outer waters is ωB97M-V's, plus what CCSD(T) changes in the reaction without them, in which each proton is for this counted as H₃O⁺ less H₂O. There is none if a species has another form among the waters.", "free_energies": "All methods share the terms for nuclear motion: a rigid rotor with B3LYP-D4's unscaled harmonic vibrations, from differences of its forces, with Grimme's free-rotor entropy for modes under about 100 cm⁻¹. Small imaginary wavenumbers, which waters' nearly free turns often give, count as real. The terms include the spin's multiplicity and the symmetry number, which for a complex and its clusters is that of its donors on the nearest ideal polyhedron, halved if it's chiral and its ligand isn't. A linear complex has the whole molecule's, if that is larger. Other forms, conformers and orbital degeneracy aren't counted. Solutes are at 1 mol/L, and water is the pure liquid.", "energies": "Final energies are single points by PySCF, in the def2-TZVPD basis with density fitting, in SMD's continuum of water at 25 °C, with SMD18's radii for Br and I and at least 2 Å for each metal. Elements past Kr have def2's scalar-relativistic core potentials, and there is no other relativity, no spin–orbit coupling and no counterpoise correction. The second continuum is C-PCM, with 1.2 times the van der Waals radii (1.32 Å for H, and at least 2.4 Å for metals) and no surface tensions. The values in a vacuum are on the same structures. There most ions with two or more negative charges don't bind their last electrons, which only the basis holds in. Open shells are unrestricted. Several fillings of the centre's open shell were tried where its levels lie close.", "water": "With outer waters, a water molecule's chemical potential is the step from (H₂O)₁₂ to (H₂O)₁₃, by the means of about 16 searches of each. Without them, it's that of one molecule in the continuum, at 55.34 mol/L.", "properties": "Charges, spins and Wiberg's bond orders are of ωB97M-V's orbitals in SMD, in intrinsic atomic orbitals that are built on the free atoms' Hartree–Fock orbitals. The frontier levels are that calculation's too, where the lowest empty one is often a diffuse state, and the dipole is about the centre of mass.", "tests": "Of 464 species that were searched again with twice the starts, 13 came out over 14 kJ/mol lower with outer waters, which is 2.5 powers of ten in a constant, and 13 as much higher. The largest fall was 25 kJ/mol. Of 925 searches of outer waters on ions that had several, 1 ended over 25 kJ/mol above their middle one, or the lower of two. Such a stray is left out, but wouldn't be noticed in a complex with a ligand, which nearly always has only one. In 189 reactions with no outer waters, ωB97M-V/def2-QZVPPD was 2.9 kJ/mol from the main method on average (4.2% of their free energies' mean size). In 189 reactions with no outer waters, ωB97M-V by Psi4 was 0.9 kJ/mol from the main method on average (1.3% of their free energies' mean size).", "runs": "The runs below include those on rival forms, whose warnings needn't apply to the forms that are used."}, "doubts": ["Some of these results are doubtful; see the notes after them."], "results": [{"model": "with 12 outer waters", "equation": "[CrF₂(H₂O)₄]⁺ + F⁻ ⇌ [CrF₃(H₂O)₃] + H₂O", "known_error": "Against 553 binding constants that were measured, or follow from measured constants, ωB97M-V's values with 12 outer waters were 2.5 powers of ten off on average (50% of their mean size), with a mean error of +1.8. The other methods' average misses were: PBE0-D3(BJ) 3.3, r²SCAN-D4 2.9, CCSD(T) 2.5 (on 131). Between like-charged cases that differ only in the ion or the ligand, the 2741 changes were off by 67% of their measured mean size, and 92% of the 1754 of a power of ten or more had the right sign. Within one oxidation state, the 2708 changes were off by 67% of their measured mean size, and 92% of the 1736 of a power of ten or more had the right sign. The check of ωB97M-V, whose marks were 2 powers of ten, 50% and 85%, was missed. For the 270 with a ligand that we class, like this one, as binding by one donor, the mean error was +0.3, with a standard deviation of 1.9. For the 47 with this case's charges, the mean error was +0.0, with a standard deviation of 2.1. For the 16 with this ion, the mean error was +0.8, with a standard deviation of 3.0. For the 44 with this ligand, the mean error was +0.1, with a standard deviation of 1.5.", "scatter": "Independent searches of one solute's outer waters scatter by about 6 kJ/mol, which here is a standard deviation of about 1.5 in the value.", "log₁₀ K of binding": {"ωB97M-V": 3.6, "PBE0-D3(BJ)": 2.4, "r²SCAN-D4": 2.9}, "agreement": "The 3 methods agree in sign, and span 1.2, or 33% of ωB97M-V's value. They share the structures and the model of the water, whose errors aren't in that spread."}, {"model": "with no outer waters", "equation": "[CrF₂(H₂O)₄]⁺ + F⁻ ⇌ [CrF₃(H₂O)₃] + H₂O", "known_error": "Against 553 binding constants that were measured, or follow from measured constants, ωB97M-V's values with no outer waters were 9.3 powers of ten off on average (185% of their mean size), with a mean error of +9.3. The other methods' average misses were: PBE0-D3(BJ) 10.0, r²SCAN-D4 10.1, LC-ωPBE-D3(BJ) 10.4, CCSD(T) 9.1 (on 188). Between like-charged cases that differ only in the ion or the ligand, the 2741 changes were off by 121% of their measured mean size, and 93% of the 1754 of a power of ten or more had the right sign. Within one oxidation state, the 2708 changes were off by 120% of their measured mean size, and 93% of the 1736 of a power of ten or more had the right sign. The check of ωB97M-V, whose marks were 2 powers of ten, 50% and 85%, was missed. For the 270 with a ligand that we class, like this one, as binding by one donor, the mean error was +6.9, with a standard deviation of 5.1. For the 47 with this case's charges, the mean error was +7.4, with a standard deviation of 4.2. For the 16 with this ion, the mean error was +14.1, with a standard deviation of 9.2. For the 44 with this ligand, the mean error was +14.4, with a standard deviation of 3.7.", "log₁₀ K of binding": {"ωB97M-V": 17.2, "PBE0-D3(BJ)": 17.1, "r²SCAN-D4": 18.4, "LC-ωPBE-D3(BJ)": 16.4}, "agreement": "The 4 methods agree in sign, and span 2.0, or 12% of ωB97M-V's value. They share the structures and the model of the water, whose errors aren't in that spread.", "in_another_continuum": {"ωB97M-V in C-PCM": 18.9}}], "free_energy's_parts_kJ_per_mol": {"ωB97M-V energy in a vacuum": -580.5, "ωB97M-V SMD solvation": 486.6, "B3LYP-D4 nuclear motion, with spin and symmetry": -4.4, "total with no outer waters": -98.3, "ωB97M-V change to the model with outer waters": 77.6, "total with 12 outer waters": -20.7}, "species": [{"species": "[CrF₂(H₂O)₄]⁺", "spin": "quartet", "spins_tried": ["quartet"], "ωB97M-V_⟨S²⟩": 3.762, "coordination_number": 6, "shape": "octahedral", "opposite_each_other": ["F and F", "H₂O and H₂O", "H₂O and H₂O"], "bonds_to_the_centre": [{"donor": "F", "B3LYP-D4_lengths_Å": [1.858, 1.858], "ωB97M-V_bond_orders": [0.49, 0.49]}, {"donor": "H₂O", "B3LYP-D4_lengths_Å": [2.032, 2.033, 2.033, 2.033], "ωB97M-V_bond_orders": [0.32, 0.32, 0.32, 0.32]}], "ωB97M-V_charges_e": {"Cr": 1.62, "F, on average": -0.68, "H₂O, on average": 0.19}, "ωB97M-V_spin_on_the_centre": 2.86, "most_positive_proton": {"on": "O", "ωB97M-V_charge_e": 0.445, "B3LYP-D4_bond_length_Å": 0.973}, "ωB97M-V_levels_eV": {"highest filled": -10.93, "lowest empty": 0.231}, "ωB97M-V_dipole_D": 0.11, "ωB97M-V_SMD_solvation_energy_kJ_per_mol": -341.8, "B3LYP-D4_zero_point_energy_kJ_per_mol": 273.9, "symmetry_number": 8, "searched": {"relaxations by the learned potential": 264, "constitutions ranked by DFT": 7, "forms that DFT began to relax": 6}, "its_clusters_with_outer_waters": [{"hydrogen_bonds_given_to_the_outer_waters": 7, "hydrogen_bonds_taken_from_them": 4, "ωB97M-V_charge_on_them_e": 0.43, "B3LYP-D4_bonds_to_the_centre_Å": {"F": [1.876, 1.918], "H₂O": [1.986, 2.011, 2.038, 2.044]}, "ωB97M-V_chemical_potential_less_that_with_no_outer_waters_kJ_per_mol": -44.7}]}, {"species": "F⁻", "spin": "singlet", "ωB97M-V_most_negative_donor's_charge_e": -1.0, "ωB97M-V_levels_eV": {"highest filled": -10.196, "lowest empty": 3.901}, "ωB97M-V_dipole_D": 0.0, "ωB97M-V_SMD_solvation_energy_kJ_per_mol": -358.7, "B3LYP-D4_zero_point_energy_kJ_per_mol": 0.0, "symmetry_number": 1, "its_clusters_with_outer_waters": [{"hydrogen_bonds_given_to_the_outer_waters": 0, "hydrogen_bonds_taken_from_them": 5, "ωB97M-V_charge_on_them_e": -0.36, "ωB97M-V_chemical_potential_less_that_with_no_outer_waters_kJ_per_mol": -73.5}, {"hydrogen_bonds_given_to_the_outer_waters": 0, "hydrogen_bonds_taken_from_them": 4, "ωB97M-V_charge_on_them_e": -0.35, "ωB97M-V_chemical_potential_less_that_with_no_outer_waters_kJ_per_mol": -68.4}, {"hydrogen_bonds_given_to_the_outer_waters": 0, "hydrogen_bonds_taken_from_them": 4, "ωB97M-V_charge_on_them_e": -0.33, "ωB97M-V_chemical_potential_less_that_with_no_outer_waters_kJ_per_mol": -70.5}]}, {"species": "[CrF₃(H₂O)₃]", "spin": "quartet", "spins_tried": ["quartet"], "ωB97M-V_⟨S²⟩": 3.762, "coordination_number": 6, "shape": "octahedral", "opposite_each_other": ["F and F", "F and H₂O", "H₂O and H₂O"], "bonds_to_the_centre": [{"donor": "F", "B3LYP-D4_lengths_Å": [1.861, 1.878, 1.881], "ωB97M-V_bond_orders": [0.51, 0.46, 0.46]}, {"donor": "H₂O", "B3LYP-D4_lengths_Å": [2.054, 2.054, 2.087], "ωB97M-V_bond_orders": [0.3, 0.3, 0.26]}], "ωB97M-V_charges_e": {"Cr": 1.61, "F, on average": -0.7, "H₂O, on average": 0.16}, "ωB97M-V_spin_on_the_centre": 2.84, "most_positive_proton": {"on": "O", "ωB97M-V_charge_e": 0.441, "B3LYP-D4_bond_length_Å": 0.973}, "ωB97M-V_levels_eV": {"highest filled": -10.216, "lowest empty": 0.575}, "ωB97M-V_dipole_D": 9.14, "ωB97M-V_SMD_solvation_energy_kJ_per_mol": -183.1, "B3LYP-D4_zero_point_energy_kJ_per_mol": 212.8, "symmetry_number": 2, "searched": {"relaxations by the learned potential": 352, "constitutions ranked by DFT": 10, "forms that DFT began to relax": 9}, "B3LYP-D4_harmonic_wavenumbers_cm⁻¹": "116i 113 132 143 144 158 167 184 192 228 236 238 338 367 404 453 482 505 518 526 545 637 679 716 1573 1578 1582 3731 3732 3739 3802 3803 3813", "B3LYP-D4_atoms_Å": "Cr 0.000 0.000 0.000; F 1.774 0.521 0.209; F 0.139 -1.396 1.253; F -0.357 1.333 -1.274; O -0.579 1.274 1.503; O -1.980 -0.604 -0.265; O 0.505 -1.305 -1.503; H -0.914 0.837 2.305; H -1.243 1.944 1.264; H -2.592 0.089 -0.565; H -2.399 -1.023 0.505; H 0.988 -2.095 -1.204; H 1.039 -0.924 -2.222", "its_clusters_with_outer_waters": [{"hydrogen_bonds_given_to_the_outer_waters": 6, "hydrogen_bonds_taken_from_them": 4, "ωB97M-V_charge_on_them_e": 0.24, "B3LYP-D4_bonds_to_the_centre_Å": {"F": [1.891, 1.9, 1.913], "H₂O": [2.017, 2.033, 2.043]}, "ωB97M-V_chemical_potential_less_that_with_no_outer_waters_kJ_per_mol": -47.0}], "the_first_cluster's_B3LYP-D4_atoms_Å": "Cr 0.000 0.000 0.000; F 1.698 0.748 -0.367; F 0.838 -1.398 1.001; F -0.876 1.380 -0.969; O -0.139 1.114 1.707; O -1.816 -0.837 0.365; O 0.122 -1.153 -1.651; H -0.311 0.615 2.552; H -0.816 1.829 1.641; H -2.590 -0.206 0.378; H -1.901 -1.368 1.202; H -0.334 -2.027 -1.530; H 1.066 -1.401 -1.906; O -2.043 -2.188 2.695; H -1.550 -1.568 3.286; H -2.937 -2.262 3.062; O -2.052 2.862 0.834; H -2.040 3.830 0.789; H -1.640 2.532 -0.002; O -0.439 -0.364 3.940; H -0.566 0.065 4.800; H 0.474 -0.756 3.947; O 4.214 -2.221 -0.182; H 3.936 -2.963 0.376; H 4.071 -1.416 0.379; O -0.165 -3.802 1.414; H 0.287 -2.948 1.215; H -0.941 -3.494 1.928; O 3.712 0.062 1.267; H 3.332 -0.273 2.098; H 2.936 0.342 0.724; O 1.983 -1.409 3.380; H 2.011 -2.377 3.560; H 1.607 -1.372 2.470; O -3.901 0.851 0.501; H -4.437 0.648 1.283; H -3.430 1.687 0.719; O 2.506 -2.028 -2.351; H 3.112 -2.096 -1.573; H 2.212 -2.953 -2.527; O 1.749 -4.209 3.453; H 1.042 -4.190 2.768; H 1.328 -4.594 4.237; O 1.401 -4.558 -2.663; H 0.549 -4.335 -2.221; H 1.161 -4.799 -3.571; O -0.824 -3.679 -1.263; H -1.737 -3.931 -1.466; H -0.699 -3.845 -0.296"}], "notes_on_the_results": {"doubts": ["[CrF₃(H₂O)₃]: It has an imaginary wavenumber of 116i cm⁻¹, which was counted as real, so it may not be a minimum."]}, "run_times": ["a search by a learned potential (OrbMol-v2, with a cheap continuum), with single points by B3LYP-D4 in C-PCM water in PySCF, 3 runs (3 to 15 atoms): 18 to 135 s each on 8 vCPUs (AMD EPYC, Intel Xeon).", "relaxation of the likeliest forms by B3LYP-D4 in C-PCM water, in PySCF, 4 runs (13 to 15 atoms): 115 to 288 s each on 8 vCPUs (AMD EPYC).", "a search by a learned potential (OrbMol-v2, with a cheap continuum), with single points and forces by B3LYP-D4 in C-PCM water in PySCF, 2 runs (13 to 15 atoms): 141 to 276 s each on 8 vCPUs (AMD EPYC).", "relaxation of the likeliest forms by B3LYP-D4 in C-PCM water, in PySCF (3 atoms): 17 s on 4 vCPUs (AMD EPYC).", "vibrations by B3LYP-D4 in C-PCM water, in PySCF (3 atoms): 5 s on 4 vCPUs (AMD EPYC).", "def2-TZVPD single points in PySCF, in four functionals in SMD water, and in ωB97M-V also in C-PCM and a vacuum, 8 runs (1 to 15 atoms): 8 to 355 s each on 4 vCPUs (AMD EPYC).", "vibrations by B3LYP-D4 in C-PCM water, in PySCF, 2 runs (13 to 15 atoms): 202 to 216 s each on 16 vCPUs (AMD EPYC, Intel Xeon).", "a search of outer waters by a learned potential (OrbMol-v2, with a cheap continuum), 5 runs (37 to 51 atoms): 409 to 914 s each on 32 vCPUs (AMD EPYC, Intel Xeon).", "relaxation with outer waters by B3LYP-D4 in C-PCM water, in PySCF, 5 runs (37 to 51 atoms): 219 to 1,059 s each on 16 vCPUs (AMD EPYC).", "vibrations with outer waters by B3LYP-D4 in C-PCM water, in PySCF, 9 runs (37 to 51 atoms): 590 to 1,562 s each on 32 vCPUs (AMD EPYC, Intel Xeon).", "def2-TZVPD single points in PySCF, in three functionals in SMD water, 2 runs (49 to 51 atoms): 1,313 to 1,602 s each on 16 vCPUs (AMD EPYC, Intel Xeon).", "single point by B3LYP-D4 in C-PCM water, in PySCF (1 atoms): 10 s on 4 vCPUs (AMD EPYC).", "def2-TZVPD single points in PySCF, in three functionals in SMD water, 3 runs (37 atoms): 510 to 528 s each on 8 vCPUs (AMD EPYC)."]}